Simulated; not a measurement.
{"formula": "InAl7N8", "space_group": "Cm", "property": "a dopant's or impurity's charge states, levels and formation energy", "of": {"defect": "H on N's site", "site": ["N", "4b", 0.0273, 0.2674, 0.1858]}, "series": ["Guests on N's site in InAl7N8 (Cm)", "H on N's site in different crystals"], "results": {"r²SCAN": {"method": {"name": "r²SCAN supercell at one k-point, searched from several starting structures in PBEsol, corrected for its size, and set against HSE06's band edges, with the energies of the states that are stable or nearly so from a larger supercell of 128 atoms", "program": "VASP 6.6.1 for the supercells and the alignment of the band edges, and our DFT code for the host's permittivities, gap in HSE06 and competing phases, with our own scripts for the search, the relaxations and the size correction", "known_error": "As it's run here, against 16 measured levels of s and p elements on a site (12 in Si or Ge), this method was 0.09 eV off on average, or 7% of the gap (34% at worst), where guessing mid-gap is 31% off. That passed our mark. It gave no value for 2 more. The tests of the method as it's run here weren't blind: the calculation, and our rules for which values count, were refined after results on those cases had been seen, though nothing was fitted to them. Formation energies were checked only for 8 interstitial 3d metals in Si, and were 0.43 eV (16%) from measured ones on average, and mostly too low.", "formation_energies": "They are VASP's, all lowered by 0.20 eV, which is our DFT code's difference from it on single points at a charge of +2, each with its own elements. That is because VASP's PAW files here are lighter."}, "values": {"host_band_gap_in_HSE06_eV": 4.53, "stable_charges": [2, 0], "further_charges_may_be_stable": true, "transition_levels": [{"charges": "+2/0", "above_valence_band_eV": 2.52, "below_conduction_band_eV": 2.01}], "formation_energy_with_fermi_level_at_valence_band_top_eV": {"+2": -0.18, "+1": 2.35, "0": 4.85, "-1": 9.48, "-2": 14.57}, "formation_energy_with_fermi_level_in_mid_gap_eV": 4.35, "growth_for_these_energies": {"chemical_potentials_from_elements_at_0_K_eV": {"H": -0.71, "N": -0.2}, "in_equilibrium_with": ["the phases into which the crystal would decompose, in its place", "H₂ gas at 1000 K and 1 bar", "elemental In", "solid InN from the Materials Project"]}, "capture_of_a_carrier": {"charge_before": 0, "captures": "hole", "zero_phonon_line_eV": 2.51, "relaxation_energy_eV": 0.95, "mean_phonon_energy_meV": 80, "huang_rhys_factor": 11.9, "classical_barrier_to_nonradiative_capture_eV": 0.64, "emission_peak_if_radiative_eV": 1.56, "emission_width_at_300_K_eV": 0.68}}, "bader_charges": {"method": "Bader's partition of r²SCAN's density in our DFT code, on VASP's structures and spins, in units of e. They are usually much smaller than formal charges.", "by_the_cell's_charge": {"+2": {"guest": -0.73, "atom_that_it_replaces": -2.27, "nearest_neighbours": [{"element": "In", "count": 1, "mean_charge": 1.48, "in_the_perfect_crystal": 1.54}, {"element": "Al", "count": 3, "mean_charge": 2.45, "in_the_perfect_crystal": 2.5}]}, "0": {"guest": -0.88, "atom_that_it_replaces": -2.27, "nearest_neighbours": [{"element": "Al", "count": 2, "mean_charge": 2.45, "in_the_perfect_crystal": 2.5}]}}}, "second_code": {"method": "Our DFT code repeated the stable states in r²SCAN as single points on VASP's structures and spins, with its own PAW files and its own energies of the elements. It then searched each for a lower electronic state, with the spin free and the atoms held. The structures, the band edges, any change in a larger supercell and any hydrogen-like estimate are taken from the first calculation, so those aren't checked.", "levels_above_valence_band": {"(+2/0)": {"VASP_eV": 2.52, "dft_eV": 2.56, "difference_as_percent_of_the_gap": 0.9}}, "formation_energy_from_the_elements_in_mid_gap": {"VASP_eV": 4.03, "dft_eV": 3.84, "difference_as_percent": -4.9}, "search_by_charge": {"+2": "It found no state more than 0.05 eV lower.", "0": "It found no state more than 0.05 eV lower."}}, "g0w0": {"method": "Our DFT code ran G₀W₀ from r²SCAN, without spin–orbit coupling, on the host's own cell, with a k-mesh of 3×3×3, and on the defect's closed shells, with the supercell's 64 sites and one k-point. A closed shell's quasiparticle gives the level with the atoms held, and our own code corrects that for the cell's size, taking its charge as a point. VASP's energy of the relaxation that follows is added where an electron leaves, and subtracted where one arrives. A level that takes several electrons at once is the mean of its steps. These levels weren't converged in the cell's size or checked against measurements, and a d or f level can depend strongly on the functional from which G₀W₀ starts.", "host's_gap_eV": 5.17, "levels": {"(+2/0)": {"r²SCAN's_level_as_percent_of_HSE06's_gap": 56, "G₀W₀'s_level_above_its_valence_band_eV": 2.71, "as_percent_of_its_gap": 52, "steps": [{"from_charge": 2, "to_charge": 1, "G₀W₀'s_level_with_the_atoms_held_eV": 4.32, "r²SCAN's_relaxation_energy_eV": 1.44, "change_in_a_larger_supercell_eV": -0.04}, {"from_charge": 0, "to_charge": 1, "G₀W₀'s_level_with_the_atoms_held_eV": 1.62, "r²SCAN's_relaxation_energy_eV": 0.95}]}}}}, "HSE06": {"method": {"name": "HSE06 supercell at one k-point, with the atoms relaxed from where r²SCAN left them after a search in PBEsol, and corrected for its size, with r²SCAN's changes of energy in a larger supercell of 128 atoms", "program": "Our DFT code, after the semilocal runs in VASP 6.6.1, with our own scripts for the search, the relaxations and the size correction", "known_error": "As it's run here, against 18 measured levels of s and p elements on a site (13 in Si or Ge), this method was 0.08 eV off on average, or 9% of the gap (36% at worst), and mostly too high, where guessing mid-gap is 32% off. That passed our mark. The tests of the method as it's run here weren't blind: the calculation, and our rules for which values count, were refined after results on those cases had been seen, though nothing was fitted to them."}, "values": {"host_band_gap_eV": 4.54, "stable_charges": [2, 0], "further_charges_may_be_stable": true, "transition_levels": [{"charges": "+2/0", "above_valence_band_eV": 2.48, "below_conduction_band_eV": 2.06}]}}, "DD-RSH-CAM": {"method": {"name": "DD-RSH-CAM supercell at one k-point, with the atoms relaxed from where r²SCAN left them after a search in PBEsol, and corrected for its size, with r²SCAN's changes of energy in a larger supercell of 128 atoms", "program": "Our DFT code, after the semilocal runs in VASP 6.6.1, with our own scripts for the search, the relaxations and the size correction", "known_error": "As it's run here, against 16 measured levels of s and p elements on a site (13 in Si or Ge), this method was 0.10 eV off on average, or 10% of the gap (42% at worst), and mostly too high, where guessing mid-gap is 31% off. That passed our mark. It gave no value for 2 more. The tests of the method as it's run here weren't blind: the calculation, and our rules for which values count, were refined after results on those cases had been seen, though nothing was fitted to them."}, "values": {"host_band_gap_eV": 5.22, "stable_charges": [2, 0, -1], "further_charges_may_be_stable": true, "transition_levels": [{"charges": "+2/0", "above_valence_band_eV": 3.04, "below_conduction_band_eV": 2.18}, {"charges": "0/-1", "above_valence_band_eV": 5.1, "below_conduction_band_eV": 0.11}]}}}, "agreement": "The functionals r²SCAN, HSE06 and DD-RSH-CAM agree that this defect can turn positive (a donor level), but not on whether it can also turn negative (an acceptor level): in r²SCAN and HSE06 it is stable at a charge of +2 and 0; in DD-RSH-CAM at +2, 0 and −1. A level counts here however deep it is, and needn't dope the crystal. Further charges may be stable in each. The one level that can be compared is (+2/0): r²SCAN, HSE06 and DD-RSH-CAM put it 56%, 55% and 58% of the way up their gaps, and differ by 3% of the gap. These results aren't independent: the hybrids start from r²SCAN's structures and spins, or from each other's, and try no other charge, and r²SCAN takes HSE06's band edges.", "formation_energy_from_the_elements_in_mid_gap": {"about": "The guest comes from its element at 0 K, and any atom that it replaces returns to its own, so no compound limits their chemical potentials. The Fermi level is in the middle of HSE06's gap, and each method has its own lowest charge there. The elements have r²SCAN's structures and magnetic orders in each method, but for weak moments and moves worth under 0.05 eV, and any change that r²SCAN found in a larger supercell is added in each. Unless it's noted otherwise, the r²SCAN and rev-vdW-DF2 values are VASP's, shifted by our DFT code's difference from it on single points in r²SCAN. The HSE06 value comes from the same code and supercells as its levels, with no dispersion forces. The rev-vdW-DF2 value comes from single points in VASP on r²SCAN's structures and spins, at each charge within 0.5 eV of the lowest in r²SCAN. HSE06's and rev-vdW-DF2's formation energies haven't been checked against measurements.", "r²SCAN": {"program": "VASP, shifted towards our DFT code", "charge": 2, "energy_eV": 3.84}, "HSE06": {"program": "our DFT code", "charge": 2, "energy_eV": 3.79, "by_charge_with_fermi_level_at_valence_band_top_eV": {"+2": -0.75, "0": 4.21}}, "rev-vdW-DF2": {"program": "VASP, shifted towards our DFT code", "charge": 2, "energy_eV": 3.75}, "agreement": {"on_the_sign": "they agree", "spread_eV": 0.09, "spread_as_percent_of_the_mean_size": 2}}, "explaining_quantities": {"about": "These are for the first supercell, and the charges that came out stable, except those whose energy is only an estimate. Each functional relaxes from the last one's structure, and stops once it's predicted to gain under 8 meV more (16 in r²SCAN, after its first step), so distances may be a few hundredths of an Å off its own minimum, or still the last one's. One k-point can split bonds that should be equal, by as much as 6% for a soft centre in a narrow gap, and so a splitting of that size doesn't show a real distortion. A guest's move off its site may be false too. Orbitals are Kohn–Sham ones at the supercell's one k-point, which misses the band edges, and count from that functional's own valence-band top with no correction for the cell's charge, so they aren't transition levels. The nearest atoms needn't all be bonded.", "host_band_edges_on_r²SCAN's_structure_with_the_mean_potentials_aligned": {"r²SCAN": {"valence_band_top_eV": 0.0, "conduction_band_bottom_eV": 3.81}, "HSE06": {"valence_band_top_eV": -0.63, "conduction_band_bottom_eV": 3.9}}, "host_static_permittivity_in_r²SCAN_principal_values": [8.3, 8.3, 9.5], "r²SCAN": {"moments_and_shares": "within VASP's atomic spheres", "nearest_atoms_of_the_replaced_atom_Å": {"Al": [1.86, 1.87, 1.88], "In": [2.08]}, "by_charge": {"+2": {"nearest_atoms_Å": {"In": [1.98], "Al": [2.05, 2.13, 2.34]}, "guest_off_its_site_Å": 0.1, "largest_move_of_a_host_atom_Å": 0.37, "the_cell's_moment_μB": 0, "highest_filled_orbital": {"eV": -0.2, "percent_on_the_guest": 0}, "lowest_empty_orbital": {"eV": 3.8, "percent_on_the_guest": 3}}, "0": {"nearest_atoms_Å": {"Al": [1.65, 1.85], "In": [2.28], "N": [2.29]}, "guest_off_its_site_Å": 1.34, "largest_move_of_a_host_atom_Å": 0.36, "the_cell's_moment_μB": 0, "highest_filled_orbital": {"eV": 1.46, "percent_on_the_guest": 12}, "lowest_empty_orbital": {"eV": 4.12, "percent_on_the_guest": 1}}}}, "HSE06": {"moments_and_shares": "Hirshfeld's and Voronoi's, in our DFT code", "nearest_atoms_of_the_replaced_atom_Å": {"Al": [1.86, 1.87, 1.88], "In": [2.08]}, "by_charge": {"+2": {"nearest_atoms_Å": {"In": [1.97], "Al": [2.04, 2.11, 2.36]}, "guest_off_its_site_Å": 0.1, "largest_move_of_a_host_atom_Å": 0.38, "the_cell's_moment_μB": 0, "highest_filled_orbital": {"eV": -0.21, "percent_on_the_guest": 0}, "lowest_empty_orbital": {"eV": 4.52, "percent_on_the_guest": 20}}, "0": {"nearest_atoms_Å": {"Al": [1.66, 1.83], "In": [2.27], "N": [2.32]}, "guest_off_its_site_Å": 1.32, "largest_move_of_a_host_atom_Å": 0.34, "the_cell's_moment_μB": 0, "highest_filled_orbital": {"eV": 1.62, "percent_on_the_guest": 14}, "lowest_empty_orbital": {"eV": 4.83, "percent_on_the_guest": 7}}}}, "DD-RSH-CAM": {"moments_and_shares": "Hirshfeld's and Voronoi's, in our DFT code", "nearest_atoms_of_the_replaced_atom_Å": {"Al": [1.86, 1.87, 1.88], "In": [2.08]}, "by_charge": {"+2": {"nearest_atoms_Å": {"In": [1.99], "Al": [2.05, 2.13, 2.38]}, "guest_off_its_site_Å": 0.1, "largest_move_of_a_host_atom_Å": 0.4, "the_cell's_moment_μB": 0, "highest_filled_orbital": {"eV": -0.21, "percent_on_the_guest": 0}, "lowest_empty_orbital": {"eV": 5.4, "percent_on_the_guest": 20}}, "0": {"nearest_atoms_Å": {"Al": [1.66, 1.84], "In": [2.29], "N": [2.31]}, "guest_off_its_site_Å": 1.31, "largest_move_of_a_host_atom_Å": 0.33, "the_cell's_moment_μB": 0, "highest_filled_orbital": {"eV": 1.86, "percent_on_the_guest": 14}, "lowest_empty_orbital": {"eV": 5.67, "percent_on_the_guest": 7}}, "-1": {"nearest_atoms_Å": {"Al": [1.66, 1.99, 2.26], "In": [2.15]}, "guest_off_its_site_Å": 1.44, "largest_move_of_a_host_atom_Å": 0.42, "the_cell's_moment_μB": 1, "moment_on_the_guest_μB": 0.02, "highest_filled_orbital": {"eV": 3.92, "percent_on_the_guest": 7}, "lowest_empty_orbital": {"eV": 5.78, "percent_on_the_guest": 5}}}}}, "structure": {"host": {"relaxed_in": "r²SCAN", "relaxed_by": "our DFT code", "cell": {"a": 10.17, "b": 6.315, "c": 7.464, "beta": 132.77}, "sites": [["In", "2a", 0, 0, 0], ["Al", "2a", 0.0872, 0, 0.6678], ["Al", "2a", 0.5008, 0, 0.0076], ["Al", "2a", 0.5767, 0, 0.6676], ["Al", "4b", 0.2497, 0.2528, 0.5039], ["Al", "4b", 0.3373, 0.2498, 0.1753], ["N", "2a", 0.2086, 0, 0.0022], ["N", "2a", 0.277, 0, 0.6695], ["N", "2a", 0.6919, 0, 0.0059], ["N", "2a", 0.7506, 0, 0.6437], ["N", "4b", 0.0273, 0.2674, 0.1858], ["N", "4b", 0.439, 0.2528, 0.5054]], "starting_structure": "an ordered model of a disordered alloy, made by putting other elements into a structure from the Materials Project or the Crystallography Open Database and relaxing it with the learned potential PET-OMat"}, "defect_in_r²SCAN": {"supercell_vectors_Å": [[-5.07, 6.315, 5.478], [5.07, 6.315, -5.478], [-5.1, 6.315, -5.481]], "the_16_nearest_atoms_from_the_guest_by_charge_Å": {"+2": [["In", 0.56, -1.61, -1.0], ["Al", 0.65, -0.07, 1.95], ["Al", 0.65, 1.7, -1.11], ["Al", -2.34, -0.1, -0.06], ["N", -0.14, 1.49, 2.47], ["N", -0.08, 2.95, 0.0], ["N", -2.37, 1.49, -0.99], ["N", 2.49, -0.05, 1.75], ["N", 2.51, 1.52, -0.98], ["N", 0.0, -1.65, 2.66], ["N", -2.6, -0.09, 1.77], ["Al", 3.16, -0.06, -0.05], ["N", -0.01, 1.52, -2.84], ["N", -2.6, -1.67, -0.99], ["N", 2.66, -1.61, -0.98], ["N", -0.09, -3.29, 0.01]], "0": [["Al", -1.38, 0.58, -0.7], ["Al", 1.43, 0.61, 1.01], ["In", 1.43, -0.56, -1.69], ["N", -1.88, 0.68, 1.12], ["Al", -1.04, -0.88, 1.89], ["N", 0.9, -0.94, 1.96], ["N", -1.78, -0.93, -1.76], ["N", 0.82, -2.47, -0.79], ["Al", -1.07, -2.46, -0.82], ["N", 0.71, 2.19, 1.68], ["Al", 1.45, -2.49, 0.98], ["N", -1.48, 2.17, -1.71], ["N", -1.72, -2.44, 0.99], ["Al", -1.19, 2.25, 1.91], ["Al", 1.54, 2.25, -1.82], ["N", 3.34, 0.68, 1.0]]}}}, "notes": {"on all the methods": ["Charges from +2 to −2 were calculated, in a supercell of 64 atoms whose images lie 9.8 Å apart. There, at one mean-value k-point, away from Γ, VASP relaxed 143 defect structures with PBEsol, and then, with r²SCAN, the best at each charge that the defect held. A relaxation stops, often at its first step in the second functional, once it is predicted to gain under 4 meV more in the first or 8 meV in the second (16 after its first step), and that gain is counted. One that runs out of steps may have up to 50 meV left. The size correction (after Kumagai and Oba) uses a static permittivity of 8.3 to 9.5 by axis. Of the structures in PBEsol, 32 began from random distortions on the reported site, at charges of +2, +1, 0 and −1. Where PBEsol left other forms near the best there, the lowest few were relaxed in r²SCAN too. Last, five in PBEsol began from the best structure of a nearby charge. That stage found no clearly lower state that is counted. Since the first supercell's size can decide between close structures, one more of them, at a charge of +2, was relaxed in r²SCAN in a larger one too. No clearly lower state came of that. Each of three sites of N had its own search through the charges. The numbers here are for the site N5, on which the defect costs least in r²SCAN, to within 0.05 eV, at a charge of 0. Of the six sites that N has, only three were calculated.", "The levels on the other sites are only for information, and are from r²SCAN's energies in the first supercell, counted from HSE06's valence-band top. On N3 it costs 0.25 eV more in mid-gap, and has (+2/0) at 3.20 eV. On N2 it costs 0.82 eV more in mid-gap, and has (+2/0) at 2.90 eV; (0/−1) at 4.39 eV.", "Only the nearest neighbours are listed, so longer bonds may be left out.", "An element's sites are numbered in the order in which the structure lists them.", "Every value leaves out spin–orbit coupling, which in r²SCAN hardly changes the host's gap.", "The host was relaxed with its symmetry kept. On a coarser k-mesh that both codes took, VASP's gap with the supercell's PAW files differs from our DFT code's in HSE06 by −0.011 eV (−0.2%), and in DD-RSH-CAM by −0.041 eV (−0.8%). The conduction-band bottom is set by our DFT code's gap, so depths below it from VASP's cells would change by as much against VASP's own.", "DD-RSH-CAM's share of exact exchange comes from the electronic permittivity in r²SCAN, and wasn't made self-consistent. Fitted to the screening in the random-phase approximation on r²SCAN's bands, its inverse range is 1.43 Å⁻¹.", "The search can still miss a lower structure. In 91 settled defects of a random sample, twelve further random starting structures at each charge that they held lowered the least energy at some Fermi level by over 0.1 eV in 11, in r²SCAN's first supercell. The median of those falls was 0.4 eV (17% of the gap), and the largest 1.9 eV. Counting unstable charges too, 27 of 424 states fell by over 0.1 eV. This record's values include no such further random structures.", "To scale any error here, 0.1 eV is 2.2% of this crystal's gap in HSE06. The tests and other runs of ours that the methods' notes cite mostly used earlier builds of the programs."], "on r²SCAN": ["Aligned by the mean electrostatic potential, HSE06's valence-band top lies 0.63 eV below r²SCAN's, and its conduction-band bottom 0.09 eV above r²SCAN's, whose gap is 3.81 eV with the supercell's settings. Unless it is said below, a deep level stays put while those edges move, so its depth changes by that edge's shift.", "With r²SCAN, VASP also relaxed the states that are stable or nearly so in a larger supercell, of 128 atoms whose images lie 12.0 Å apart, and corrected them likewise. That changed their energies by +0.14 eV at +2, +0.10 eV at +1, +0.10 eV at 0 and +0.18 eV at −1. The results include those changes, while the structures and the relaxation that follows a capture are the first cell's. Any other charge takes the change of the nearest one that was repeated. Counting from the valence-band top, the first cell alone gave (+2/0) at 2.54 eV. A still larger cell might move the formation energy by up to as much again, either way.", "The level (+2/0) takes more than one electron at once, but there the charge +1 lies 0.01 eV higher, so near that a negative U isn't shown. No negative state was found to be stable in the gap (though the crossing (0/−1) lies only 0.09 eV inside the conduction band).", "At a charge of +2, it has 1 In at 1.98 Å and 3 Al at 2.05 to 2.34 Å, where N had 3 Al at 1.87 Å and 1 In at 2.08 Å. At a charge of 0, it has 2 Al at 1.65 to 1.85 Å and 1 In at 2.28 Å, where N had 3 Al at 1.87 Å and 1 In at 2.08 Å (of which 1 Al is now 3.28 Å away), and lies 1.3 Å off the site.", "By these energies the crystal can't form from N₂ at 1000 K and 1 bar (−1.03 eV for N), so, of the growths that its competing phases allow, the one that needs the least of that gas is taken, whether or not it is the best. These energies put the crystal 45 meV per atom above its competing phases of other formulas, so it is taken as level with them, which narrows the chemical potentials' range or fixes them.", "At a charge of 0 the defect can capture a hole from the valence-band top, which frees 2.51 eV. The atoms then move, by 2.2 amu^½ Å in mass-weighted distance, and give 0.95 eV to phonons, so the emission peaks at 1.56 eV. Of that relaxation, 0.22 eV is the correction for the cell's size, mostly for the ions' polarisation beyond it. The motion and its forces are only those within the cell. By the forces that set off that motion, the phonons' mean energy is 80 meV, and so the Huang–Rhys factor is 12. That makes the band 0.65 eV wide at half its height in the cold, and 0.68 eV at 300 K. The two states' parabolas cross 0.64 eV up, which is the classical barrier to capture without light. Any error in HSE06's gap passes into these energies. This capture is at the level (+1/0), 2.51 eV above the valence-band top and 2.02 eV below the conduction-band bottom. That isn't among the levels above, since the state at a charge of +1 misses being stable by 0.01 eV where it comes nearest. In that state, with one unpaired electron and 50% of the atoms' spin on one In, one N and one Al, it has 2 Al at 1.79 Å and 1 In at 2.17 Å, where N had 3 Al at 1.87 Å and 1 In at 2.08 Å (of which 1 Al is now 2.77 Å away), and lies 0.7 Å off the site. Stiff modes rule the phonons' mean energy, so the Huang–Rhys factor is a lower bound. In our tests of an earlier version of this method in GaN, emission peaks were 0.15 to 0.9 eV too low, or 4 to 26% of its gap.", "With the Fermi level less than 0.09 eV above the valence-band top its energy is below zero, so it would form until it had pushed the Fermi level back.", "HSE06 often makes so wide a gap too narrow, by a few tenths of an eV or, in the widest, by over 2 eV, so levels may lie further from one edge or both than is given, and one just inside the true gap may be missed. The edges' error also passes into the formation energies of charged states, and of those with a shallow or localised carrier.", "The chemical potentials rest on energies at 0 K in r²SCAN, by our DFT code, of the elements, the host and any competing phases, each relaxed within its symmetry and searched for lower magnetic states in small cells. Those phases were picked from lists of known and predicted crystals by earlier calculations and learned potentials' estimates, so one may have been missed. Unmeasured cells that seem to be only the host with a little of the guest weren't counted."], "on HSE06": ["Our DFT code then relaxed the perfect cell and five of the defect's structures in HSE06, on the same lattice. The perfect cell's atoms moved by up to 0.01 Å, which gained 0.01 eV, and the defect's structures were given the same moves beforehand. The valence-band top and the gap of 4.54 eV are HSE06's by our DFT code for the crystal's own cell, whose atoms were relaxed likewise, but on a k-mesh and with its symmetry kept. That widened the gap by 0.01 eV.", "At each structure's end our DFT code searched for a lower electronic state, with the net spin free. The atoms were held in that search, so it can miss a state that is lower only once they have moved. For the states that count it found none more than 0.03 eV lower.", "With r²SCAN, VASP also relaxed the states that are stable or nearly so in a larger supercell, of 128 atoms whose images lie 12.0 Å apart, and corrected them likewise. That changed their energies by +0.14 eV at +2, +0.10 eV at +1, +0.10 eV at 0 and +0.18 eV at −1. HSE06 wasn't run in that cell, and its energies at those charges are given the same changes. Any other charge takes the change of the nearest one that was repeated.", "As the Fermi level rises through the gap, the defect's charge goes from +2 to 0. (+2/0) lies 2.48 eV above the valence-band top and 2.06 eV below the conduction-band bottom. It takes more than one electron at once, but there the charge +1 lies 0.09 eV higher, so near that a negative U isn't shown. No negative state was found to be stable in the gap (though the crossing (0/−1) lies only 0.04 eV inside the conduction band).", "Counting from the valence-band top, the study from r²SCAN's energies, in HSE06's gap of 4.53 eV on r²SCAN's structure, has (+2/0) at 2.52 eV.", "At a charge of +2, it has 1 In at 1.97 Å and 3 Al at 2.04 to 2.36 Å, where N had 3 Al at 1.87 Å and 1 In at 2.07 Å. At a charge of 0, it has 2 Al at 1.66 to 1.83 Å and 1 In at 2.27 Å, where N had 3 Al at 1.87 Å and 1 In at 2.07 Å (of which 1 Al is now 3.25 Å away), and lies 1.3 Å off the site.", "The defect's own relaxation in HSE06 gained 0.01 eV at +2, 0.00 eV at +1, 0.01 eV at 0, 0.01 eV at −1 and 0.02 eV at −2.", "The following capture's numbers are only for information, and aren't settled, since one of its two states isn't counted as stable. At a charge of 0 the defect can capture a hole from the valence-band top, which frees 2.39 eV. The atoms then move, by 2.2 amu^½ Å in mass-weighted distance, and give 1.06 eV to phonons, so the emission peaks at 1.33 eV. Of that relaxation, 0.22 eV is the correction for the cell's size, mostly for the ions' polarisation beyond it. The motion and its forces are only those within the cell. By the forces that set off that motion, the phonons' mean energy is 76 meV, and so the Huang–Rhys factor is 14. That makes the band 0.67 eV wide at half its height in the cold, and 0.71 eV at 300 K. The two states' parabolas cross 0.42 eV up, which is the classical barrier to capture without light. Any error in HSE06's gap passes into these energies. This capture is at the level (+1/0), 2.39 eV above the valence-band top and 2.15 eV below the conduction-band bottom. That isn't among the levels above, since the state at a charge of +1 misses being stable by 0.09 eV where it comes nearest. In that state, with one unpaired electron and 42% of the atoms' spin on one In and one Al, it has 2 Al at 1.79 Å and 1 In at 2.16 Å, where N had 3 Al at 1.87 Å and 1 In at 2.07 Å (of which 1 Al is now 2.75 Å away), and lies 0.7 Å off the site.", "HSE06 often makes so wide a gap too narrow, by a few tenths of an eV or, in the widest, by over 2 eV, so levels may lie further from one edge or both than is given, and one just inside the true gap may be missed."], "on DD-RSH-CAM": ["Our DFT code then relaxed the perfect cell and five of the defect's structures in DD-RSH-CAM, on the same lattice. The perfect cell's atoms moved by up to 0.01 Å, which gained 0.01 eV, and the defect's structures were given the same moves beforehand. The valence-band top and the gap of 5.22 eV are DD-RSH-CAM's by our DFT code for the crystal's own cell, whose atoms were relaxed likewise, but on a k-mesh and with its symmetry kept. That widened the gap by 0.01 eV. DD-RSH-CAM's share of exact exchange falls from 100% at short range to 22% at long range, which is the inverse of the crystal's electronic permittivity, and is half way between at 0.3 Å.", "At each structure's end our DFT code searched for a lower electronic state, with the net spin free. The atoms were held in that search, so it can miss a state that is lower only once they have moved. For the states that count it found none more than 0.03 eV lower.", "With r²SCAN, VASP also relaxed the states that are stable or nearly so in a larger supercell, of 128 atoms whose images lie 12.0 Å apart, and corrected them likewise. That changed their energies by +0.14 eV at +2, +0.10 eV at +1, +0.10 eV at 0 and +0.18 eV at −1. DD-RSH-CAM wasn't run in that cell, and its energies at those charges are given the same changes. Any other charge takes the change of the nearest one that was repeated.", "As the Fermi level rises through the gap, the defect's charge goes from +2 to 0, then −1. (+2/0) lies 3.04 eV above the valence-band top and 2.18 eV below the conduction-band bottom. It takes more than one electron at once, but there the charge +1 lies 0.08 eV higher, so near that a negative U isn't shown. (0/−1) lies 5.10 eV above the valence-band top and 0.11 eV below the conduction-band bottom.", "Counting from the valence-band top, the study from r²SCAN's energies, in HSE06's gap of 4.5 eV, has (+2/0) at 2.52 eV. That puts (+2/0) 2.01 eV below HSE06's conduction-band bottom.", "At a charge of +2, it has 1 In at 1.99 Å and 3 Al at 2.05 to 2.38 Å, where N had 3 Al at 1.87 Å and 1 In at 2.07 Å. At a charge of 0, it has 2 Al at 1.66 to 1.84 Å, where N had 3 Al at 1.87 Å and 1 In at 2.07 Å (of which 1 In is now 2.29 Å away and 1 Al is now 3.25 Å away), and lies 1.3 Å off the site. At a charge of −1, with one unpaired electron and 43% of the atoms' spin on two Al and one In, it has 2 Al at 1.66 to 1.99 Å and 1 In at 2.15 Å, where N had 3 Al at 1.87 Å and 1 In at 2.07 Å (of which 1 Al is now 3.33 Å away), and lies 1.4 Å off the site.", "The defect's own relaxation in DD-RSH-CAM gained 0.01 eV at +2, 0.01 eV at +1, 0.01 eV at 0, 0.02 eV at −1 and 0.03 eV at −2.", "The following capture's numbers are only for information, and aren't settled, since one of its two states isn't counted as stable. At a charge of 0 the defect can capture a hole from the valence-band top, which frees 2.96 eV. The atoms then move, by 2.2 amu^½ Å in mass-weighted distance, and give 1.05 eV to phonons, so the emission peaks at 1.91 eV. Of that relaxation, 0.22 eV is the correction for the cell's size, mostly for the ions' polarisation beyond it. The motion and its forces are only those within the cell. By the forces that set off that motion, the phonons' mean energy is 81 meV, and so the Huang–Rhys factor is 13. That makes the band 0.69 eV wide at half its height in the cold, and 0.72 eV at 300 K. The two states' parabolas cross 0.86 eV up, which is the classical barrier to capture without light. Any error in DD-RSH-CAM's gap passes into these energies. This capture is at the level (+1/0), 2.96 eV above the valence-band top and 2.26 eV below the conduction-band bottom. That isn't among the levels above, since the state at a charge of +1 misses being stable by 0.08 eV where it comes nearest. In that state, with one unpaired electron and 41% of the atoms' spin on one In and one Al, it has 2 Al at 1.80 Å and 1 In at 2.18 Å, where N had 3 Al at 1.87 Å and 1 In at 2.07 Å (of which 1 Al is now 2.77 Å away), and lies 0.7 Å off the site.", "The level (0/−1) lies so near the conduction-band bottom that the charge −1 may not be stable."]}, "run_times": ["HSE06 single point, with a search for lower states, in our DFT code, 2 runs (64 atoms): 257 to 433 s each on 8 vCPUs (Intel Xeon).", "HSE06 relaxation, with a search for lower states, in our DFT code, 6 runs (64 atoms): 146 to 913 s each on 8 vCPUs (AMD EPYC, Intel Xeon).", "HSE06 band edges of the host in our DFT code (16 atoms): 20 s on 16 vCPUs (AMD EPYC).", "HSE06 relaxation of the host's own cell in our DFT code (16 atoms): 82 s on 8 vCPUs (Intel Xeon).", "HSE06 band edges of the host in our DFT code (16 atoms): 69 s on 8 vCPUs (Intel Xeon).", "DD-RSH-CAM single point, with a search for lower states, in our DFT code, 2 runs (64 atoms): 163 to 562 s each on 8 vCPUs (AMD EPYC, Intel Xeon).", "DD-RSH-CAM relaxation, with a search for lower states, in our DFT code, 6 runs (64 atoms): 249 to 783 s each on 8 vCPUs (AMD EPYC, Intel Xeon).", "DD-RSH-CAM band edges of the host in our DFT code (16 atoms): 29 s on 16 vCPUs (AMD EPYC).", "DD-RSH-CAM relaxation of the host's own cell in our DFT code (16 atoms): 123 s on 8 vCPUs (Intel Xeon).", "DD-RSH-CAM band edges of the host in our DFT code (16 atoms): 55 s on 8 vCPUs (Intel Xeon).", "HSE06 single point of a reference in our DFT code, 2 runs (2 atoms): 5 to 8 s each on 8 vCPUs (AMD EPYC).", "r²SCAN single point, with a search for lower states, in our DFT code, 3 runs (64 atoms): 64 to 71 s each on 8 vCPUs (Intel Xeon).", "r²SCAN single point of a reference in our DFT code, 2 runs (2 atoms): 3 to 4 s each on 8 vCPUs (AMD EPYC).", "G₀W₀ of the host in our DFT code (16 atoms): 14 s on 16 vCPUs (AMD EPYC).", "G₀W₀ of a doped supercell in our DFT code, 2 runs (64 atoms): 45 to 106 s each on 16 vCPUs (Intel Xeon)."]}